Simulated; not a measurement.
{"formula": "Ca2PdZn", "space_group": "P2_1/m", "property": "orbital make-up of the electronic states", "method": {"name": "r²SCAN, with Löwdin's projections of the states", "program": "our DFT code", "known_error": "In our tests on 61 crystals, our DFT code and VASP agreed within 0.05 eV on a centre and 1 point on a share nine times in ten, but another choice of orbitals often changes a share by 10 to 60% of itself, and typically moves a centre by 0.1 eV, or by 0.3 for an early metal's d and 0.7 for a metal's p."}, "notes": ["Our DFT code projects the states on free atoms' orbitals, made orthogonal by Löwdin's method, and our own script averages over energy, so counts and shares are approximate.", "A shell's centre is the mean energy of the middle 80% of its filled states, over all its element's atoms, and its marks are the means around their 10% and 90% points. Its count includes its share of the bonds, so a formally empty shell has one too.", "In our tests against measurement (in arXiv:1505.05245 and arXiv:2007.11150), r²SCAN put the d states of Zn and Cd 1.6 to 3.2 eV too high.", "Energies are from the Fermi level, and states are counted down to −12 eV, or −17 for Zn 3d. A shell may have gaps between its marks, so its centre is a mean and needn't be a level. Weight in a distant band can pull a mark far out, and the centre too.", "Densities of states are of both spins, and are converged to about 5%, except beside narrow peaks and in dips. Those at the Fermi level are averaged over about 0.1 eV, so beside a steep edge they take in its tail.", "The empty d shell of Ca is projected on for the shares, and not for the counts.", "The d shell of Ca is wide enough to take in part of the neighbours' states, so its weight at the Fermi level can be too high."], "caution": "Some of these results are doubtful; see the notes after them.", "structure": {"cell": {"a": 5.87, "b": 4.324, "c": 8.329, "beta": 109.73}, "sites": [["Ca", "2e", 0.2039, 0.25, 0.4259], ["Ca", "2e", 0.7239, 0.25, 0.9313], ["Pd", "2e", 0.1612, 0.25, 0.7814], ["Zn", "2e", 0.6498, 0.25, 0.2794]], "relaxed_in": "r²SCAN", "starting_structure": "a calculated one from the Open Quantum Materials Database"}, "values": {"filled_shells": {"Pd 4d": {"electrons_per_atom": 9.7, "centre_eV": -3.05, "lower_mark_eV": -3.6, "upper_mark_eV": -2.5}, "Zn 3d": {"electrons_per_atom": 10.0, "centre_eV": -7.47, "lower_mark_eV": -7.5, "upper_mark_eV": -7.4}}, "states_at_the_fermi_level_per_eV_per_atom": 0.57, "mean_states_per_eV_per_atom_in_ranges_from_the_fermi_level": {"−1.5 to 0 eV": 0.37, "−0.3 to 0 eV": 0.47, "0 to 0.3 eV": 0.62, "0 to 1.5 eV": 0.75}, "shares_at_the_fermi_level_percent": {"Ca 3d": 45, "Pd 4d": 5, "the rest": 49}, "states_at_the_fermi_level_per_eV_per_atom_of_its_element": {"Ca 3d": 0.52, "Pd 4d": 0.12, "Zn 3d": 0.006}}, "ground_state": {"method": "r²SCAN", "program": "our DFT code", "energy_above_hull_meV_per_atom": 1, "magnetic_order": "none"}, "notes_on_the_results": {"notes": ["Within 1.5 eV of the Fermi level the density of states, per eV and atom and averaged over about 0.1 eV, is highest (0.95) at the upper end of that range. Within 1.5 eV of the Fermi level it is lowest (0.22) at −1.10 eV.", "The rest of the states lies in shells that aren't named, such as most elements' outer s, or in no orbital, as between the atoms. At the Fermi level it is so large that the named shells are a poor description. Most metals' empty p shells aren't projected on, so their neighbours' counts and shares take in part of that weight."]}, "run_times": {"this_property": ["Our DFT code, r²SCAN single point with density of states, 2 runs (8 atoms, 280 k-points, 1,620-point k-mesh for the density of states): 32 to 34 s each on 16 vCPUs (AMD EPYC).", "Of these, the runs added for the analysis of the shells (methods run: r²SCAN) used 8.5 vCPU-minutes.", "Of these, the runs added for the analysis of the Fermi level (methods run: r²SCAN) used 9.1 vCPU-minutes.", "A calculation may also rest on runs that weren't added for it."]}}